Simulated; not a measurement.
{"material": "Zr₂Si on GaAs(001)", "family": "metallic compounds on III–V and II–VI semiconductors", "design": {"semiconductor": "GaAs", "face": "(001)", "contact": "Zr2Si"}, "name": "Zr₂Si on GaAs(001)", "semiconductor": "GaAs", "semiconductor_face": "(001)", "contact": "Zr2Si", "contact_structure": "relaxed from COD 2310931", "contact_space_group": "I4/mcm", "spin": "none, so any magnetic order is left out", "terminating_element": null, "segregated_element": null, "method": "Periodic cells of alternating semiconductor and contact, each with two interfaces and its own orientation of the contact, which takes the strain. The learned potential PET-MAD chose each cell's endings and arrangement. Our DFT code then relaxed all but the semiconductor's middle in r²SCAN (PAW, 480 eV). A barrier joins r²SCAN's Fermi level to the bulk's HSE06 band edges through the electrostatic potential in that middle, with spin–orbit coupling in the valence edge. It and the interface energy are means of the cell's two interfaces. The interface energy is against the bulk semiconductor and the strained contact, whose strain energy is the learned potential's, at the chemical potentials given, and against the pure element for any added atoms. A relaxation has settled once its forces are under 0.12 eV/Å and the next step promises under 0.03 eV, or once they are under 0.35 eV/Å and two steps have gained under 0.03 eV.", "check_against_measurements": {"summary": "This method failed its comparison with measurements on such contacts. Against 47 published barriers of cleanly laid contacts on III–V crystals, nearly all pure metals and two on an antimony-covered face, it was 0.30 eV off (root mean square), and 0.19 eV too low on average. The difference between two contacts on one crystal was 0.22 eV off, which is worse than the 0.17 eV of predicting none, though the difference between two semiconductors under one metal did beat that. These compounds, the ordered alloys and interface energies are unchecked. So these values are this method's, and aren't known to be a real contact's.", "properties": {}}, "notes": ["arsenic's chemical potential is against its layers as r²SCAN relaxed them, which lie much further apart than in grey arsenic", "every interface is clean and at 0 K; the search lets the outer 3 to 4 Å of each crystal mix, which for a reactive metal can take up most or all of the contact, as that may be only 11 Å thick", "the search is short and can miss the lowest arrangement, and the barriers have no image lowering or band bending", "the k-mesh is shifted to leave out the zone's centre, so states at a band's very edge aren't sampled; a negative barrier means that the Fermi level lies in the band, and its size is rough", "VASP supplied the band edges' small steps from the k-mesh to the true extrema, and the spin–orbit shift"], "caution": "Some of these results are doubtful; see the notes after them.", "electron_barrier_eV": 0.41, "hole_barrier_eV": 0.81, "hse06_band_gap_eV": 1.23, "interface_energy_J_per_m2": 0.21, "values_are": "means over the cells", "cells_without_a_result": 0, "barrier_standard_error_eV": 0.1, "barrier_standard_error_is": "from the 0.14 eV by which such a contact's cells usually scatter", "chemical_potentials_against_the_elements_eV": {"Ga": -0.45, "As": -0.45, "Zr": -0.63, "Si": -1.25}, "cells": [{"contact_face": "(110)", "contact_strains_percent": [5.7, 2.2], "area_angstrom2": 80.4, "formula": "As47Ga40Si18Zr47", "electron_barrier_eV": 0.35, "hole_barrier_eV": 0.88, "interface_energy_J_per_m2": 0.19, "rough_electron_barriers_at_the_semiconductors_upper_and_lower_faces_from_the_field_in_its_middle_eV": [0.22, 0.47], "k_mesh": [6, 2, 1], "largest_force_eV_per_angstrom": 0.075, "relaxation_settled": true, "thickest_mixed_layer_angstrom": 3.3, "contact_atoms": 65, "contact_atoms_over_3.6_angstrom_from_the_semiconductors": 38, "structure_from_the_learned_potential": {"lattice_angstrom": [[4.01, 4.01, 0.0], [-12.029, 8.019, 0.0], [-1.538, 2.427, 40.653]], "species": ["Zr", "Zr", "Zr", "Zr", "Zr", "Zr", "Zr", "Zr", "Zr", "As", "As", "As", "As", "Ga", "As", "As", "Zr", "Ga", "Zr", "Zr", "Zr", "Ga", "Ga", "Ga", "As", "As", "As", "As", "As", "Ga", "Ga", "Ga", "Ga", "Ga", "As", "As", "As", "As", "As", "Ga", "Ga", "Ga", "Ga", "Ga", "As", "As", "As", "As", "As", "Ga", "Ga", "Ga", "Ga", "Ga", "As", "As", "As", "As", "As", "Ga", "Ga", "Ga", "Ga", "Ga", "As", "As", "As", "As", "As", "Ga", "Ga", "Ga", "Ga", "Ga", "As", "As", "As", "As", "As", "Ga", "Ga", "Ga", "Ga", "Ga", "As", "As", "As", "As", "As", "Ga", "Ga", "Zr", "Ga", "Ga", "Ga", "As", "Zr", "As", "As", "As", "As", "Zr", "Zr", "Zr", "Zr", "Zr", "As", "Zr", "Zr", "Zr", "Si", "Si", "Si", "Si", "Si", "Si", "Zr", "Zr", "Zr", "Zr", "Zr", "Zr", "Zr", "Zr", "Zr", "Zr", "Zr", "Zr", "Si", "Si", "Si", "Si", "Si", "Si", "Zr", "Zr", "Zr", "Zr", "Zr", "Zr", "Zr", "Zr", "Zr", "Zr", "Zr", "Zr", "Si", "Si", "Si", "Si", "Si", "Si"], "cartesian_positions_angstrom": [[-10.098, 7.319, -15.443], [-4.726, 6.08, -15.36], [0.507, 4.66, -15.044], [-7.786, 5.334, -13.919], [-2.751, 4.118, -13.918], [-1.577, 6.799, -13.97], [-0.514, 1.339, -13.666], [-6.724, 8.244, -13.737], [-9.41, 10.053, -13.413], [-6.928, 11.017, -13.05], [-5.311, 5.143, -12.814], [0.86, 5.959, -12.475], [-8.472, 7.858, -11.721], [-3.217, 6.263, -11.737], [-4.681, 8.353, -11.577], [0.57, 2.354, -11.379], [-1.111, 4.453, -11.424], [2.176, 4.243, -11.247], [-11.107, 7.853, -10.619], [-4.247, 3.731, -10.709], [-6.542, 6.254, -10.68], [-6.61, 9.248, -10.137], [-9.257, 10.005, -9.654], [-2.023, 5.994, -9.435], [-2.046, 3.67, -8.709], [2.099, 4.168, -8.646], [-6.096, 4.276, -8.624], [-6.074, 7.644, -8.386], [-9.892, 7.932, -8.327], [0.016, 3.985, -7.209], [-4.031, 4.04, -7.179], [0.027, 0.096, -7.088], [-4.047, 8.02, -7.098], [-7.938, 7.987, -6.914], [0.007, 2.061, -5.67], [-8.032, 5.96, -5.613], [-8.014, 10.074, -5.669], [-0.028, 6.017, -5.764], [-3.983, 6.005, -5.702], [-6.015, 10.024, -4.253], [-2.005, 6.015, -4.253], [-6.015, 6.015, -4.253], [2.005, 2.005, -4.253], [-2.005, 2.005, -4.253], [-10.024, 8.019, -2.835], [-6.015, 4.01, -2.835], [-6.015, 8.019, -2.835], [2.005, 4.01, -2.835], [-2.005, 4.01, -2.835], [-4.01, 8.019, -1.418], [0.0, 4.01, -1.418], [-4.01, 4.01, -1.418], [-8.019, 8.019, -1.418], [0.0, 0.0, -1.418], [-8.019, 6.015, 0.0], [0.0, 6.015, 0.0], [-4.01, 6.015, 0.0], [-8.019, 10.024, 0.0], [0.0, 2.005, 0.0], [-2.005, 6.015, 1.418], [2.005, 2.005, 1.418], [-2.005, 2.005, 1.418], [-6.015, 6.015, 1.418], [-6.015, 10.024, 1.418], [-2.005, 8.019, 2.835], [2.005, 4.01, 2.835], [-2.005, 4.01, 2.835], [-6.015, 8.019, 2.835], [-10.024, 8.019, 2.835], [0.0, 4.01, 4.253], [-8.019, 8.019, 4.253], [0.0, 0.0, 4.253], [-4.01, 4.01, 4.253], [-4.01, 8.019, 4.253], [0.006, 6.007, 5.72], [-8.054, 10.036, 5.666], [-0.028, 2.004, 5.675], [-3.963, 5.994, 5.703], [-8.018, 6.025, 5.663], [-6.042, 10.13, 7.018], [-5.999, 5.958, 7.047], [1.971, 2.109, 7.073], [-2.007, 1.987, 7.153], [-1.966, 5.972, 7.185], [-6.045, 8.049, 8.323], [-10.14, 8.109, 8.524], [-5.981, 4.016, 8.591], [-1.858, 3.972, 8.661], [1.96, 3.988, 8.715], [-8.027, 7.979, 9.67], [-4.158, 8.04, 9.779], [0.023, 2.308, 10.075], [-3.817, 3.479, 10.011], [-8.024, 11.629, 10.15], [-0.024, 5.092, 10.424], [-8.11, 6.082, 11.095], [-5.937, 4.344, 11.521], [-7.676, 9.518, 11.57], [-4.328, 6.727, 11.916], [-10.171, 9.855, 11.97], [-1.813, 2.1, 12.065], [-2.717, 4.677, 12.556], [-0.134, 0.166, 12.974], [0.43, 3.819, 13.029], [-6.685, 7.015, 13.195], [-5.708, 9.894, 13.262], [-0.862, 6.753, 13.452], [-9.013, 9.086, 14.385], [-3.506, 7.731, 14.503], [-2.324, 2.401, 14.719], [2.35, 3.732, 15.336], [-7.023, 11.132, 15.318], [-2.975, 5.07, 15.39], [-5.613, 5.757, 15.398], [-8.197, 6.44, 15.419], [-0.352, 4.377, 15.524], [-6.243, 8.45, 16.154], [0.372, 1.727, 16.181], [-0.982, 7.09, 16.307], [-9.456, 7.626, 17.648], [-4.05, 6.289, 17.668], [1.29, 4.936, 17.708], [-7.167, 5.228, 17.698], [-1.879, 3.885, 17.719], [-8.565, 10.566, 17.661], [-6.297, 8.443, 19.149], [-0.956, 7.09, 19.226], [0.362, 1.744, 19.198], [-8.314, 6.44, 19.947], [-2.95, 5.093, 20.011], [2.363, 3.745, 20.003], [-6.995, 11.112, 19.966], [-5.595, 5.766, 19.98], [-0.298, 4.411, 20.02], [-8.982, 9.102, 20.761], [-3.618, 7.774, 20.788], [-2.31, 2.408, 20.837], [-0.103, 0.277, 22.291], [-6.737, 6.974, 22.219], [-1.392, 5.61, 22.36], [-5.864, 9.91, 22.226], [-4.497, 4.534, 22.29], [0.79, 3.232, 22.342], [-8.906, 9.151, 23.758], [-3.604, 7.767, 23.761], [-2.392, 2.408, 23.882], [-6.887, 11.135, 24.536], [-5.618, 5.757, 24.476], [-0.367, 4.414, 24.76], [2.327, 3.747, 24.675], [-8.305, 6.465, 24.493], [-2.991, 5.079, 24.672]]}, "structure_relaxed_in_r2scan": {"lattice_angstrom": [[4.01, 4.01, 0.0], [-12.029, 8.019, 0.0], [-1.57, 2.419, 40.576]], "species": ["Zr", "Zr", "Zr", "Zr", "Zr", "Zr", "Zr", "Zr", "Zr", "As", "As", "As", "As", "Ga", "As", "As", "Zr", "Ga", "Zr", "Zr", "Zr", "Ga", "Ga", "Ga", "As", "As", "As", "As", "As", "Ga", "Ga", "Ga", "Ga", "Ga", "As", "As", "As", "As", "As", "Ga", "Ga", "Ga", "Ga", "Ga", "As", "As", "As", "As", "As", "Ga", "Ga", "Ga", "Ga", "Ga", "As", "As", "As", "As", "As", "Ga", "Ga", "Ga", "Ga", "Ga", "As", "As", "As", "As", "As", "Ga", "Ga", "Ga", "Ga", "Ga", "As", "As", "As", "As", "As", "Ga", "Ga", "Ga", "Ga", "Ga", "As", "As", "As", "As", "As", "Ga", "Ga", "Zr", "Ga", "Ga", "Ga", "As", "Zr", "As", "As", "As", "As", "Zr", "Zr", "Zr", "Zr", "Zr", "As", "Zr", "Zr", "Zr", "Si", "Si", "Si", "Si", "Si", "Si", "Zr", "Zr", "Zr", "Zr", "Zr", "Zr", "Zr", "Zr", "Zr", "Zr", "Zr", "Zr", "Si", "Si", "Si", "Si", "Si", "Si", "Zr", "Zr", "Zr", "Zr", "Zr", "Zr", "Zr", "Zr", "Zr", "Zr", "Zr", "Zr", "Si", "Si", "Si", "Si", "Si", "Si"], "cartesian_positions_angstrom": [[-10.042, 7.322, -15.423], [-4.686, 6.075, -15.334], [0.528, 4.631, -15.044], [-7.761, 5.299, -13.904], [-2.705, 4.124, -13.912], [-1.492, 6.807, -13.928], [-0.483, 1.319, -13.698], [-6.708, 8.218, -13.671], [-9.374, 10.095, -13.418], [-6.896, 10.952, -13.04], [-5.302, 5.155, -12.786], [0.876, 5.942, -12.537], [-8.489, 7.833, -11.662], [-3.212, 6.258, -11.774], [-4.632, 8.336, -11.54], [0.597, 2.351, -11.389], [-1.087, 4.46, -11.474], [2.179, 4.236, -11.279], [-11.122, 7.827, -10.632], [-4.196, 3.694, -10.734], [-6.593, 6.221, -10.652], [-6.626, 9.229, -10.15], [-9.293, 10.017, -9.571], [-2.008, 5.986, -9.474], [-2.073, 3.685, -8.685], [2.098, 4.224, -8.615], [-6.094, 4.262, -8.64], [-6.09, 7.661, -8.377], [-9.933, 7.966, -8.29], [0.002, 3.987, -7.228], [-4.046, 4.038, -7.169], [0.0, 0.1, -7.05], [-4.047, 8.02, -7.119], [-7.96, 8.0, -6.913], [0.001, 2.08, -5.649], [-8.03, 5.96, -5.614], [-8.013, 10.078, -5.645], [-0.028, 6.009, -5.747], [-3.992, 6.015, -5.692], [-6.015, 10.024, -4.253], [-2.005, 6.015, -4.253], [-6.015, 6.015, -4.253], [2.005, 2.005, -4.253], [-2.005, 2.005, -4.253], [-10.024, 8.019, -2.835], [-6.015, 4.01, -2.835], [-6.015, 8.019, -2.835], [2.005, 4.01, -2.835], [-2.005, 4.01, -2.835], [-4.01, 8.019, -1.418], [0.0, 4.01, -1.418], [-4.01, 4.01, -1.418], [-8.019, 8.019, -1.418], [0.0, 0.0, -1.418], [-8.019, 6.015, 0.0], [0.0, 6.015, 0.0], [-4.01, 6.015, 0.0], [-8.019, 10.024, 0.0], [0.0, 2.005, 0.0], [-2.005, 6.015, 1.418], [2.005, 2.005, 1.418], [-2.005, 2.005, 1.418], [-6.015, 6.015, 1.418], [-6.015, 10.024, 1.418], [-2.005, 8.019, 2.835], [2.005, 4.01, 2.835], [-2.005, 4.01, 2.835], [-6.015, 8.019, 2.835], [-10.024, 8.019, 2.835], [0.0, 4.01, 4.253], [-8.019, 8.019, 4.253], [0.0, 0.0, 4.253], [-4.01, 4.01, 4.253], [-4.01, 8.019, 4.253], [-0.006, 6.011, 5.706], [-8.054, 10.04, 5.661], [-0.034, 2.004, 5.663], [-3.968, 5.998, 5.701], [-8.015, 6.028, 5.659], [-6.035, 10.138, 7.022], [-6.004, 5.952, 7.066], [1.961, 2.098, 7.067], [-2.013, 1.997, 7.138], [-1.972, 5.973, 7.2], [-6.035, 8.063, 8.315], [-10.158, 8.12, 8.519], [-5.953, 4.015, 8.603], [-1.84, 3.959, 8.643], [1.943, 4.002, 8.694], [-8.025, 8.034, 9.664], [-4.149, 8.107, 9.776], [0.024, 2.326, 10.086], [-3.786, 3.555, 10.063], [-8.056, 11.634, 10.154], [0.092, 5.133, 10.463], [-8.104, 6.146, 11.092], [-5.916, 4.412, 11.586], [-7.658, 9.565, 11.584], [-4.277, 6.756, 11.879], [-10.18, 9.81, 11.933], [-1.79, 2.147, 12.051], [-2.704, 4.721, 12.612], [-0.134, 0.157, 12.955], [0.489, 3.804, 13.023], [-6.638, 6.982, 13.2], [-5.678, 9.891, 13.25], [-0.827, 6.81, 13.416], [-8.988, 9.099, 14.339], [-3.48, 7.714, 14.477], [-2.349, 2.398, 14.697], [2.362, 3.722, 15.292], [-7.019, 11.107, 15.321], [-2.966, 5.059, 15.394], [-5.601, 5.754, 15.427], [-8.182, 6.451, 15.417], [-0.417, 4.342, 15.498], [-6.232, 8.45, 16.167], [0.359, 1.724, 16.152], [-0.978, 7.07, 16.283], [-9.418, 7.616, 17.625], [-4.04, 6.272, 17.672], [1.278, 4.894, 17.666], [-7.196, 5.203, 17.684], [-1.906, 3.858, 17.71], [-8.567, 10.56, 17.619], [-6.303, 8.427, 19.108], [-0.961, 7.074, 19.176], [0.358, 1.725, 19.134], [-8.318, 6.427, 19.934], [-2.954, 5.073, 20.002], [2.364, 3.734, 19.974], [-6.993, 11.096, 19.927], [-5.62, 5.752, 19.953], [-0.301, 4.399, 19.982], [-8.991, 9.094, 20.758], [-3.626, 7.758, 20.781], [-2.306, 2.39, 20.824], [-0.073, 0.269, 22.248], [-6.72, 6.98, 22.185], [-1.378, 5.589, 22.317], [-5.887, 9.911, 22.21], [-4.538, 4.516, 22.252], [0.778, 3.224, 22.296], [-8.93, 9.12, 23.727], [-3.603, 7.768, 23.703], [-2.372, 2.381, 23.816], [-6.948, 11.107, 24.513], [-5.63, 5.755, 24.422], [-0.366, 4.382, 24.683], [2.368, 3.725, 24.627], [-8.277, 6.449, 24.451], [-3.016, 5.066, 24.588]]}}, {"contact_face": "(100)", "contact_strains_percent": [5.9, 0.9], "area_angstrom2": 112.5, "formula": "As65Ga56Si24Zr61", "electron_barrier_eV": 0.48, "hole_barrier_eV": 0.75, "interface_energy_J_per_m2": 0.23, "k_mesh": [4, 2, 1], "largest_force_eV_per_angstrom": 0.059, "relaxation_settled": true, "thickest_mixed_layer_angstrom": 0.9, "contact_atoms": 85, "contact_atoms_over_3.6_angstrom_from_the_semiconductors": 60, "structure_from_the_learned_potential": {"lattice_angstrom": [[4.01, 8.019, 0.0], [-12.029, 4.01, 0.0], [1.257, 1.309, 40.098]], "species": ["Zr", "Zr", "Zr", "Zr", "Zr", "Zr", "Si", "Si", "Si", "Si", "Si", "Si", "Zr", "Zr", "Zr", "Zr", "Zr", "Zr", "Zr", "Zr", "Zr", "Zr", "Zr", "Zr", "As", "As", "As", "As", "As", "As", "As", "As", "Zr", "Ga", "Ga", "Ga", "Ga", "Ga", "Ga", "Ga", "As", "As", "As", "As", "As", "As", "As", "Ga", "Ga", "Ga", "Ga", "Ga", "Ga", "Ga", "As", "As", "As", "As", "As", "As", "As", "Ga", "Ga", "Ga", "Ga", "Ga", "Ga", "Ga", "As", "As", "As", "As", "As", "As", "As", "Ga", "Ga", "Ga", "Ga", "Ga", "Ga", "Ga", "As", "As", "As", "As", "As", "As", "As", "Ga", "Ga", "Ga", "Ga", "Ga", "Ga", "Ga", "As", "As", "As", "As", "As", "As", "As", "Ga", "Ga", "Ga", "Ga", "Ga", "Ga", "Ga", "As", "As", "As", "As", "As", "As", "As", "Ga", "Ga", "Ga", "Ga", "Ga", "Ga", "Ga", "As", "As", "As", "As", "As", "As", "As", "Ga", "Ga", "Ga", "Ga", "Ga", "Ga", "Ga", "As", "As", "As", "As", "As", "As", "As", "As", "Zr", "Zr", "Zr", "Zr", "Zr", "Zr", "Zr", "Zr", "Zr", "Zr", "Zr", "Zr", "Si", "Si", "Si", "Si", "Si", "Si", "Zr", "Zr", "Zr", "Zr", "Zr", "Zr", "Zr", "Zr", "Zr", "Zr", "Zr", "Zr", "Si", "Si", "Si", "Si", "Si", "Si", "Zr", "Zr", "Zr", "Zr", "Zr", "Zr", "Zr", "Zr", "Zr", "Zr", "Zr", "Zr", "Si", "Si", "Si", "Si", "Si", "Si", "Zr", "Zr", "Zr", "Zr", "Zr", "Zr"], "cartesian_positions_angstrom": [[-9.111, 8.614, -16.307], [-6.794, 11.502, -16.303], [-5.477, 4.81, -16.298], [-3.743, 9.985, -16.294], [-2.422, 3.254, -16.278], [-0.151, 6.089, -16.288], [-1.939, 8.03, -15.321], [-7.249, 6.744, -15.246], [-4.593, 7.385, -15.251], [0.667, 8.683, -15.24], [-0.594, 1.376, -15.214], [-9.996, 6.058, -15.183], [2.584, 6.863, -14.378], [-6.45, 9.291, -14.331], [-2.79, 5.408, -14.304], [-5.158, 2.638, -14.294], [-8.082, 4.222, -14.168], [0.193, 3.901, -14.1], [-8.831, 7.637, -13.15], [-3.424, 8.75, -13.128], [-0.468, 7.229, -13.109], [-11.071, 4.508, -13.062], [-5.666, 6.082, -12.954], [-2.288, 1.957, -12.948], [-5.182, 10.562, -12.239], [1.468, 5.578, -12.223], [-3.925, 4.017, -12.102], [-8.025, 10.093, -12.107], [-0.997, 9.401, -11.729], [-2.942, 6.523, -11.722], [0.025, 2.506, -11.573], [-8.167, 5.702, -11.57], [-6.581, 3.579, -11.268], [-2.159, 2.018, -10.128], [-5.737, 6.158, -10.122], [-10.125, 6.057, -9.968], [1.044, 6.01, -9.819], [-5.05, 10.125, -9.794], [-1.463, 5.985, -9.743], [-2.454, 9.745, -9.422], [1.946, 8.007, -8.656], [-5.934, 8.096, -8.629], [1.955, 4.059, -8.59], [-10.015, 4.026, -8.587], [-2.006, 3.921, -8.547], [-5.97, 4.112, -8.513], [-1.983, 7.823, -8.205], [3.965, 7.968, -7.191], [-8.023, 8.088, -7.197], [-0.007, 3.919, -7.094], [-8.036, 4.12, -7.103], [-3.955, 4.009, -7.102], [0.12, 8.033, -7.007], [-4.088, 7.976, -6.986], [-0.006, 1.932, -5.691], [0.018, 5.967, -5.676], [-8.012, 6.098, -5.697], [-8.018, 10.029, -5.705], [-3.999, 2.024, -5.651], [-4.028, 5.973, -5.631], [-4.018, 10.071, -5.695], [-6.015, 10.024, -4.253], [-10.024, 6.015, -4.253], [-6.015, 2.005, -4.253], [-6.015, 6.015, -4.253], [2.005, 6.015, -4.253], [-2.005, 2.005, -4.253], [-2.005, 6.015, -4.253], [-10.024, 4.01, -2.835], [2.005, 4.01, -2.835], [-6.015, 4.01, -2.835], [-6.015, 8.019, -2.835], [2.005, 8.019, -2.835], [-2.005, 4.01, -2.835], [-2.005, 8.019, -2.835], [-4.01, 8.019, -1.418], [-8.019, 4.01, -1.418], [0.0, 8.019, -1.418], [-4.01, 4.01, -1.418], [-8.019, 8.019, -1.418], [0.0, 0.0, -1.418], [0.0, 4.01, -1.418], [-4.01, 10.024, 0.0], [-8.019, 6.015, 0.0], [-4.01, 2.005, 0.0], [-4.01, 6.015, 0.0], [-8.019, 10.024, 0.0], [0.0, 2.005, 0.0], [0.0, 6.015, 0.0], [-2.005, 6.015, 1.418], [-6.015, 2.005, 1.418], [2.005, 6.015, 1.418], [-2.005, 2.005, 1.418], [-6.015, 6.015, 1.418], [-6.015, 10.024, 1.418], [-10.024, 6.015, 1.418], [-2.005, 8.019, 2.835], [-6.015, 4.01, 2.835], [2.005, 8.019, 2.835], [-2.005, 4.01, 2.835], [-6.015, 8.019, 2.835], [-10.024, 4.01, 2.835], [2.005, 4.01, 2.835], [0.0, 4.01, 4.253], [0.0, 8.019, 4.253], [-8.019, 8.019, 4.253], [0.0, 0.0, 4.253], [-4.01, 4.01, 4.253], [-4.01, 8.019, 4.253], [-8.019, 4.01, 4.253], [-0.0, 6.014, 5.665], [-4.036, 2.008, 5.673], [-7.999, 10.045, 5.694], [0.024, 2.002, 5.674], [-4.034, 5.992, 5.695], [-4.053, 10.037, 5.674], [-7.981, 6.001, 5.674], [-2.007, 2.009, 7.042], [-2.01, 5.937, 7.064], [2.008, 6.1, 7.065], [-6.074, 2.053, 7.071], [-9.97, 5.977, 7.073], [-6.014, 10.086, 7.165], [-6.021, 5.956, 7.166], [-2.055, 7.994, 8.385], [-9.978, 8.051, 8.391], [-6.017, 8.02, 8.559], [2.046, 8.101, 8.53], [-2.044, 3.936, 8.53], [-9.948, 4.072, 8.649], [-6.09, 3.95, 8.651], [-0.07, 8.038, 9.752], [0.066, 3.999, 9.76], [-3.969, 7.835, 9.864], [-8.064, 8.208, 9.868], [-4.042, 3.849, 10.048], [0.038, 0.178, 10.05], [-8.023, 4.004, 10.305], [-0.013, 6.021, 11.032], [-7.633, 10.066, 11.479], [-4.413, 5.982, 11.484], [-0.639, 9.414, 11.833], [0.609, 2.599, 11.83], [-2.027, 2.004, 11.957], [-3.59, 8.884, 12.048], [-8.466, 7.16, 12.053], [-6.86, 5.246, 12.792], [-5.199, 10.792, 12.795], [-1.747, 6.828, 12.821], [1.711, 5.195, 12.824], [-0.269, 0.165, 12.911], [-3.782, 3.842, 12.915], [-9.875, 5.901, 14.063], [-6.195, 2.12, 14.063], [-4.59, 7.236, 14.078], [-7.476, 8.806, 14.078], [-0.875, 3.432, 14.081], [0.836, 8.597, 14.086], [-0.016, 6.013, 14.969], [-8.032, 4.012, 15.004], [2.665, 6.677, 15.033], [-2.696, 5.352, 15.034], [-6.694, 11.387, 15.066], [-5.37, 4.657, 15.068], [1.805, 4.094, 16.072], [-1.84, 7.932, 16.071], [-4.896, 9.456, 16.09], [-7.167, 6.589, 16.092], [-3.552, 2.761, 16.116], [-0.493, 1.25, 16.118], [1.11, 7.434, 17.276], [-9.558, 4.778, 17.291], [-4.227, 6.106, 17.3], [-1.144, 4.593, 17.275], [-7.835, 9.94, 17.3], [-6.514, 3.246, 17.29], [-0.694, 9.348, 18.309], [0.662, 2.682, 18.315], [-6.03, 8.025, 18.317], [-3.358, 8.686, 18.33], [-2.021, 2.006, 18.345], [-8.702, 7.361, 18.333], [-3.835, 3.921, 19.339], [1.514, 5.263, 19.336], [-5.166, 10.611, 19.34], [-1.55, 6.763, 19.333], [-0.213, 0.092, 19.346], [-6.898, 5.441, 19.337], [-6.226, 2.098, 20.549], [-0.877, 3.426, 20.562], [-7.564, 8.782, 20.561], [-4.5, 7.264, 20.557], [0.838, 8.594, 20.552], [-9.842, 5.936, 20.56], [-8.022, 4.023, 21.56], [-2.686, 5.342, 21.556], [2.648, 6.686, 21.564], [-6.696, 11.371, 21.585], [-5.372, 4.688, 21.578], [-0.02, 6.003, 21.58], [-7.175, 6.608, 22.63], [-1.828, 7.918, 22.577], [-0.491, 1.258, 22.612], [-4.882, 9.455, 22.594], [-3.563, 2.769, 22.581], [1.786, 4.101, 22.625]]}, "structure_relaxed_in_r2scan": {"lattice_angstrom": [[4.01, 8.019, 0.0], [-12.029, 4.01, 0.0], [1.231, 1.302, 40.02]], "species": ["Zr", "Zr", "Zr", "Zr", "Zr", "Zr", "Si", "Si", "Si", "Si", "Si", "Si", "Zr", "Zr", "Zr", "Zr", "Zr", "Zr", "Zr", "Zr", "Zr", "Zr", "Zr", "Zr", "As", "As", "As", "As", "As", "As", "As", "As", "Zr", "Ga", "Ga", "Ga", "Ga", "Ga", "Ga", "Ga", "As", "As", "As", "As", "As", "As", "As", "Ga", "Ga", "Ga", "Ga", "Ga", "Ga", "Ga", "As", "As", "As", "As", "As", "As", "As", "Ga", "Ga", "Ga", "Ga", "Ga", "Ga", "Ga", "As", "As", "As", "As", "As", "As", "As", "Ga", "Ga", "Ga", "Ga", "Ga", "Ga", "Ga", "As", "As", "As", "As", "As", "As", "As", "Ga", "Ga", "Ga", "Ga", "Ga", "Ga", "Ga", "As", "As", "As", "As", "As", "As", "As", "Ga", "Ga", "Ga", "Ga", "Ga", "Ga", "Ga", "As", "As", "As", "As", "As", "As", "As", "Ga", "Ga", "Ga", "Ga", "Ga", "Ga", "Ga", "As", "As", "As", "As", "As", "As", "As", "Ga", "Ga", "Ga", "Ga", "Ga", "Ga", "Ga", "As", "As", "As", "As", "As", "As", "As", "As", "Zr", "Zr", "Zr", "Zr", "Zr", "Zr", "Zr", "Zr", "Zr", "Zr", "Zr", "Zr", "Si", "Si", "Si", "Si", "Si", "Si", "Zr", "Zr", "Zr", "Zr", "Zr", "Zr", "Zr", "Zr", "Zr", "Zr", "Zr", "Zr", "Si", "Si", "Si", "Si", "Si", "Si", "Zr", "Zr", "Zr", "Zr", "Zr", "Zr", "Zr", "Zr", "Zr", "Zr", "Zr", "Zr", "Si", "Si", "Si", "Si", "Si", "Si", "Zr", "Zr", "Zr", "Zr", "Zr", "Zr"], "cartesian_positions_angstrom": [[-9.086, 8.648, -16.254], [-6.763, 11.497, -16.253], [-5.453, 4.827, -16.252], [-3.72, 9.994, -16.233], [-2.383, 3.26, -16.245], [-0.112, 6.114, -16.242], [-1.918, 8.044, -15.303], [-7.275, 6.732, -15.217], [-4.543, 7.395, -15.232], [0.702, 8.701, -15.248], [-0.525, 1.4, -15.186], [-9.968, 6.067, -15.167], [2.625, 6.887, -14.33], [-6.433, 9.276, -14.297], [-2.763, 5.421, -14.294], [-5.098, 2.642, -14.276], [-8.074, 4.209, -14.14], [0.237, 3.932, -14.07], [-8.812, 7.659, -13.091], [-3.409, 8.795, -13.1], [-0.392, 7.262, -13.121], [-11.01, 4.541, -13.006], [-5.672, 6.111, -12.942], [-2.234, 1.953, -12.973], [-5.187, 10.562, -12.213], [1.459, 5.575, -12.214], [-3.877, 4.044, -12.118], [-7.96, 10.108, -12.082], [-0.915, 9.421, -11.744], [-2.87, 6.552, -11.752], [0.027, 2.554, -11.563], [-8.194, 5.634, -11.583], [-6.444, 3.617, -11.284], [-2.17, 2.042, -10.132], [-5.783, 6.146, -10.076], [-10.135, 6.044, -9.97], [1.056, 6.003, -9.822], [-5.076, 10.141, -9.78], [-1.455, 6.007, -9.751], [-2.511, 9.731, -9.469], [1.948, 8.018, -8.654], [-5.955, 8.097, -8.604], [1.959, 4.045, -8.571], [-10.032, 4.037, -8.538], [-2.021, 3.942, -8.546], [-6.002, 4.086, -8.496], [-1.996, 7.836, -8.203], [3.947, 7.97, -7.176], [-8.034, 8.082, -7.18], [-0.014, 3.921, -7.093], [-8.048, 4.117, -7.083], [-3.975, 4.008, -7.105], [0.109, 8.047, -7.014], [-4.088, 7.968, -6.981], [-0.009, 1.936, -5.684], [0.016, 5.974, -5.676], [-8.014, 6.099, -5.682], [-8.022, 10.028, -5.694], [-4.002, 2.032, -5.645], [-4.029, 5.966, -5.625], [-4.021, 10.066, -5.685], [-6.015, 10.024, -4.253], [-10.024, 6.015, -4.253], [-6.015, 2.005, -4.253], [-6.015, 6.015, -4.253], [2.005, 6.015, -4.253], [-2.005, 2.005, -4.253], [-2.005, 6.015, -4.253], [-10.024, 4.01, -2.835], [2.005, 4.01, -2.835], [-6.015, 4.01, -2.835], [-6.015, 8.019, -2.835], [2.005, 8.019, -2.835], [-2.005, 4.01, -2.835], [-2.005, 8.019, -2.835], [-4.01, 8.019, -1.418], [-8.019, 4.01, -1.418], [0.0, 8.019, -1.418], [-4.01, 4.01, -1.418], [-8.019, 8.019, -1.418], [0.0, 0.0, -1.418], [0.0, 4.01, -1.418], [-4.01, 10.024, 0.0], [-8.019, 6.015, 0.0], [-4.01, 2.005, 0.0], [-4.01, 6.015, 0.0], [-8.019, 10.024, 0.0], [0.0, 2.005, 0.0], [0.0, 6.015, 0.0], [-2.005, 6.015, 1.418], [-6.015, 2.005, 1.418], [2.005, 6.015, 1.418], [-2.005, 2.005, 1.418], [-6.015, 6.015, 1.418], [-6.015, 10.024, 1.418], [-10.024, 6.015, 1.418], [-2.005, 8.019, 2.835], [-6.015, 4.01, 2.835], [2.005, 8.019, 2.835], [-2.005, 4.01, 2.835], [-6.015, 8.019, 2.835], [-10.024, 4.01, 2.835], [2.005, 4.01, 2.835], [0.0, 4.01, 4.253], [0.0, 8.019, 4.253], [-8.019, 8.019, 4.253], [0.0, 0.0, 4.253], [-4.01, 4.01, 4.253], [-4.01, 8.019, 4.253], [-8.019, 4.01, 4.253], [-0.002, 6.015, 5.663], [-4.034, 2.006, 5.668], [-8.006, 10.045, 5.689], [0.021, 2.003, 5.669], [-4.027, 5.995, 5.689], [-4.052, 10.037, 5.673], [-7.982, 6.002, 5.673], [-2.007, 2.006, 7.045], [-2.005, 5.937, 7.073], [2.0, 6.095, 7.073], [-6.067, 2.05, 7.072], [-9.976, 5.972, 7.074], [-6.022, 10.096, 7.16], [-6.013, 5.946, 7.159], [-2.057, 7.998, 8.382], [-9.98, 8.044, 8.383], [-6.02, 8.021, 8.527], [2.031, 8.101, 8.54], [-2.039, 3.932, 8.538], [-9.958, 4.076, 8.65], [-6.088, 3.946, 8.647], [-0.09, 8.074, 9.801], [0.08, 3.96, 9.8], [-3.987, 7.824, 9.868], [-8.052, 8.217, 9.87], [-4.037, 3.81, 10.049], [0.019, 0.206, 10.052], [-8.022, 4.016, 10.352], [-0.011, 6.017, 11.023], [-7.554, 10.085, 11.472], [-4.5, 5.959, 11.47], [-0.679, 9.51, 11.801], [0.657, 2.522, 11.8], [-2.018, 2.008, 11.91], [-3.572, 8.848, 12.065], [-8.482, 7.198, 12.067], [-6.866, 5.275, 12.847], [-5.188, 10.769, 12.85], [-1.754, 6.78, 12.828], [1.73, 5.258, 12.831], [-0.269, 0.147, 12.918], [-3.767, 3.87, 12.916], [-9.892, 5.881, 14.04], [-6.173, 2.148, 14.038], [-4.59, 7.24, 14.066], [-7.467, 8.806, 14.069], [-0.879, 3.412, 14.033], [0.853, 8.623, 14.035], [-0.014, 6.018, 14.954], [-8.032, 4.014, 15.026], [2.681, 6.699, 15.041], [-2.707, 5.339, 15.038], [-6.716, 11.376, 15.074], [-5.341, 4.672, 15.072], [1.803, 4.103, 16.039], [-1.83, 7.934, 16.037], [-4.886, 9.456, 16.065], [-7.17, 6.592, 16.067], [-3.559, 2.752, 16.074], [-0.479, 1.263, 16.077], [1.11, 7.427, 17.251], [-9.564, 4.766, 17.276], [-4.222, 6.092, 17.28], [-1.138, 4.607, 17.249], [-7.834, 9.955, 17.283], [-6.501, 3.26, 17.274], [-0.687, 9.348, 18.279], [0.658, 2.686, 18.285], [-6.026, 8.026, 18.291], [-3.352, 8.68, 18.3], [-2.018, 2.011, 18.306], [-8.707, 7.364, 18.302], [-3.828, 3.943, 19.306], [1.517, 5.28, 19.302], [-5.162, 10.624, 19.307], [-1.544, 6.751, 19.301], [-0.212, 0.08, 19.311], [-6.894, 5.425, 19.304], [-6.228, 2.08, 20.517], [-0.878, 3.411, 20.53], [-7.561, 8.765, 20.533], [-4.496, 7.281, 20.535], [0.852, 8.614, 20.518], [-9.84, 5.952, 20.527], [-8.02, 4.017, 21.531], [-2.685, 5.344, 21.532], [2.649, 6.687, 21.531], [-6.692, 11.37, 21.555], [-5.375, 4.684, 21.549], [-0.01, 6.008, 21.544], [-7.177, 6.62, 22.583], [-1.818, 7.926, 22.54], [-0.474, 1.276, 22.574], [-4.893, 9.437, 22.571], [-3.563, 2.76, 22.537], [1.796, 4.093, 22.581]]}}], "notes_on_the_results": {"notes": ["in cells 1 and 2 the two interfaces together are rich in the semiconductor's anions, as the search could choose among a face's endings and add atoms; a real contact with fewer to draw on could have another barrier", "the chemical potentials given are in the middle of the range that the two crystals allow; the search could add or remove atoms at those, as if from a reservoir, and the interface energy includes what that gained; had the two crystals been their only source, with pure elements left over, the same cells would give about 1.1 J/m², or less if those elements reacted in turn", "at electron barriers under 0.23 eV the Fermi level is inside r²SCAN's own conduction band, whose electrons may hold the barrier up", "in 1 of its 2 cells the two crystals have mixed, so the interface isn't abrupt: the barrier there is that of the mixed layer found, and not of the contact's own crystal and face, and the interface energy includes the heat of that reaction, as far as this thin cell and short search let it go", "the calculated gap is 0.2 to 0.4 eV narrower than the measured one"]}, "run_times": ["structure search with the learned potential PET-MAD, 3 runs (137 to 206 atoms): 574 to 882 s each on 16 vCPUs (AMD EPYC).", "r²SCAN relaxation in our DFT code (152 atoms): 238 s on 16 vCPUs (AMD EPYC).", "r²SCAN single point in our DFT code (152 atoms): 317 s on 60 vCPUs (AMD EPYC).", "r²SCAN relaxation in our DFT code (206 atoms): 452 s on 60 vCPUs (AMD EPYC).", "r²SCAN single point in our DFT code (206 atoms): 218 s on 60 vCPUs (AMD EPYC)."]}